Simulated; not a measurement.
{"material": "amorphous Zr₆₇Co₃₃", "nominal_atomic_percent": {"Co": 33.0, "Zr": 67.0}, "how_its_cells_were_made": "The learned potential PET-OMat-S 1.0 cooled 6 melts of about 100 atoms (starting temperature 1800 to 2000 K) at 14 to 16 K/ps, with its pressure corrected to DFT's, to 45% of their starting temperature, and then to 300 K in a few ps. VASP, in r²SCAN at one k-point, with collinear spin from a ferromagnetic start, then relaxed each glass's atoms and volume at 0 K. So fast a quench leaves more disorder than a real glass has, and the composition may really crystallise or unmix.", "cell": "Number 4 of 5. One cell's values scatter about the glass's.", "atoms_in_the_cell": {"Co": 32, "Zr": 65}, "structure": {"method": "A learned potential's quench, relaxed in r²SCAN by VASP.", "cubic_cell_side_angstrom": 12.201, "positions_angstrom": {"Co": [[11.5, 11.12, 6.74], [8.92, 8.48, 0.0], [3.57, 1.13, 4.71], [7.33, 6.56, 1.1], [0.01, 6.72, 5.4], [11.0, 2.22, 4.1], [9.34, 3.82, 2.79], [11.39, 10.13, 8.93], [5.57, 10.66, 1.92], [6.96, 2.96, 3.24], [6.24, 4.2, 5.48], [2.99, 7.52, 2.74], [0.12, 4.01, 8.84], [10.44, 0.69, 0.56], [6.27, 11.4, 11.35], [2.0, 1.76, 6.81], [4.94, 3.52, 9.21], [6.92, 3.4, 10.4], [11.86, 7.48, 0.1], [0.22, 5.22, 1.5], [3.17, 5.24, 10.39], [9.0, 7.39, 7.87], [7.58, 12.1, 6.66], [6.15, 10.41, 6.06], [9.71, 11.28, 2.98], [2.07, 3.29, 1.63], [9.45, 3.27, 11.93], [2.27, 7.39, 7.22], [3.85, 8.45, 0.53], [1.36, 3.95, 11.56], [0.87, 11.35, 0.49], [3.41, 11.08, 9.5]], "Zr": [[4.4, 8.9, 6.83], [4.01, 0.21, 7.24], [9.89, 0.35, 5.31], [1.28, 6.5, 9.37], [9.74, 0.22, 8.34], [1.27, 11.92, 5.46], [10.55, 7.98, 10.13], [6.03, 10.86, 8.77], [4.5, 3.34, 3.26], [4.85, 1.14, 10.3], [11.02, 11.35, 10.98], [11.58, 2.96, 1.36], [4.23, 5.89, 8.02], [8.58, 8.32, 2.69], [6.17, 1.26, 4.86], [7.46, 10.72, 4.05], [8.1, 10.98, 0.95], [11.75, 2.37, 6.9], [2.06, 5.41, 3.32], [1.41, 2.6, 4.26], [11.29, 4.64, 4.2], [4.43, 6.07, 5.01], [6.91, 7.79, 5.66], [6.31, 8.59, 12.19], [11.71, 8.33, 7.25], [1.16, 9.4, 11.06], [9.67, 6.97, 5.35], [3.8, 10.91, 12.08], [8.45, 10.05, 10.22], [7.37, 5.53, 3.53], [11.34, 5.03, 11.07], [2.05, 6.59, 0.26], [1.75, 1.25, 11.78], [8.12, 1.11, 11.16], [4.88, 5.98, 1.56], [6.73, 7.9, 8.94], [8.68, 3.28, 5.54], [9.77, 5.85, 1.3], [4.17, 10.93, 4.29], [7.27, 5.13, 7.71], [1.06, 0.16, 8.88], [1.89, 9.7, 2.04], [11.96, 0.19, 2.64], [12.02, 7.36, 2.83], [5.78, 0.94, 1.41], [9.21, 3.2, 8.99], [10.69, 5.48, 7.84], [7.17, 3.87, 0.77], [4.2, 3.2, 6.47], [1.97, 8.38, 4.91], [2.86, 0.8, 2.28], [6.73, 1.94, 7.89], [3.94, 3.4, 12.18], [2.38, 3.04, 9.15], [1.53, 4.98, 6.5], [8.9, 9.73, 7.08], [10.95, 9.67, 1.16], [5.54, 5.76, 10.8], [11.39, 2.07, 10.46], [1.87, 9.83, 7.93], [11.12, 9.77, 4.49], [3.84, 8.32, 10.1], [8.4, 5.92, 10.69], [8.84, 1.51, 2.33], [5.39, 8.42, 3.14]]}}, "density": {"method": "The volume that VASP's r²SCAN gave after the learned potential's quench.", "known_error": "Against 31 measured amorphous metals it was 3% high on average, and its root-mean-square error in a change was 9%.", "g_per_cm3": 7.14}}